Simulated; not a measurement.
{"formula": "Ca3Cu6Ga5", "space_group": "Immm", "property": "relaxed structure and formation energy", "method": {"name": "r²SCAN", "program": "dft", "known_error": "On alloys and other crystals with few anions or none in our tests, it missed measured formation enthalpies by 0.05 eV per atom and volumes by 1.5% on average. Its competing phases and elements may have used any of our builds. Put on one zero, their energies agreed within 0.13 meV per atom in nine of ten, but about one magnetic run in fifty ended in another state."}, "notes": ["A learned potential took the relaxation's first steps, and DFT finished it. No distortion of lower symmetry was looked for, except any that an order of spins or orbitals brings, so the crystal may be unstable against one.", "The hull is built from a list of measured and predicted phases of these elements, in the same method. Most of those were relaxed by a learned potential and then loosely by DFT, which in a few left the potential's cell as it was.", "In our tests the cohesive energies of 22 transition metals missed by 0.4 eV per atom on average, and a compound carries its elements' errors in proportion.", "The states at the Fermi level are averaged over about 0.1 eV.", "A label such as Ca1 counts that element's sites, in the structure's order.", "The formation energy is relative to fcc Ca, fcc Cu and α-Ga.", "Our list of phases has no other structure of this formula, so none was compared."], "structure": {"cell": {"a": 4.234, "b": 8.972, "c": 12.456}, "sites": [["Ca", "2a", 0, 0, 0], ["Ca", "4i", 0, 0, 0.3074], ["Cu", "4h", 0, 0.2039, 0.5], ["Cu", "8l", 0, 0.2796, 0.1189], ["Ga", "2d", 0.5, 0, 0.5], ["Ga", "8l", 0, 0.3442, 0.3274]], "relaxed_in": "r²SCAN", "before_relaxation": {"source": "a calculated one from the Alexandria database", "space_group": "Immm", "cell": {"a": 4.282, "b": 8.973, "c": 12.718}, "sites": [["Ca", "2a", 0, 0, 0], ["Ca", "4i", 0, 0, 0.3062], ["Cu", "4h", 0, 0.2018, 0.5], ["Cu", "8l", 0, 0.2806, 0.1207], ["Ga", "2d", 0.5, 0, 0.5], ["Ga", "8l", 0, 0.3455, 0.3281]]}}, "values": {"formation_energy_eV_per_atom": -0.333, "energy_above_hull_meV_per_atom": 16, "cohesive_energy_eV_per_atom": 3.46, "band_gap_eV": 0.0, "states_at_fermi_level_per_eV_per_atom": 0.37, "unenhanced_sommerfeld_coefficient_mJ_per_K2_per_mol_of_atoms": 0.87, "density_g_per_cm3": 5.97, "volume_Å3_per_atom": 16.9, "magnetic_order": "none", "dimensions_of_bonding": 3, "is_polar": false, "nearest_neighbours_Å": {"Cu–Ga": 2.47, "Ca–Cu": 2.91}, "neighbours": {"Ca1": "8 Cu (4 at 2.91 and 4 at 3.40 Å) and 8 Ga at 3.33 Å", "Ca2": "8 Cu (2 at 3.02, 4 at 3.04 and 2 at 3.44 Å) and 8 Ga (4 at 3.04, 2 at 3.10 and 2 at 3.20 Å)", "Cu1": "4 Ga (2 at 2.49 and 2 at 2.80 Å), 4 Cu at 2.59 Å and 4 Ca (2 at 3.02 and 2 at 3.40 Å)", "Cu2": "4 Ga (1 at 2.47, 2 at 2.48 and 1 at 2.66 Å), 3 Cu (2 at 2.59 and 1 at 2.96 Å) and 4 Ca (1 at 2.91, 2 at 3.04 and 1 at 3.44 Å)", "Ga1": "8 Cu (4 at 2.47 and 4 at 2.80 Å) and 4 Ca at 3.20 Å", "Ga2": "4 Cu (2 at 2.48, 1 at 2.49 and 1 at 2.66 Å), 1 Ga at 2.80 Å and 5 Ca (2 at 3.04, 1 at 3.10 and 2 at 3.33 Å)"}, "shortest_distances_of_other_pairs_Å": {"Ca–Ca": 3.83}, "lowest_mixture_of_other_formulas": [{"formula": "CaGa2", "space_group": "P6_3/mmc", "share_of_atoms": 0.429, "formation_energy_eV_per_atom": -0.601, "structure_is_from": "the Materials Project"}, {"formula": "CaCu4Ga", "space_group": "Cmmm", "share_of_atoms": 0.429, "formation_energy_eV_per_atom": -0.212, "structure_is_by_analogy": true}, {"formula": "Cu", "share_of_atoms": 0.143}], "energy_above_that_mixture_meV_per_atom": 16}, "notes_on_the_results": {"notes": ["The relaxed crystal is itself among the listed phases, one from Alexandria.", "No lower state came from starting with parallel spins."]}, "run_times": {"relaxation_and_ground_state": ["The learned potential PET-MAD, first guess at the structure, which DFT may not use (14 atoms): 16 s on 4 vCPUs (AMD EPYC).", "r²SCAN single point, 4 runs (14 atoms): from 14 s (135 k-points, light settings) to 26 s (135 k-points, spin-polarised, light settings) on 4 vCPUs (AMD EPYC), summing to 90 s.", "r²SCAN single point (14 atoms, 400 k-points): 11 s on 16 vCPUs (AMD EPYC).", "r²SCAN relaxation (14 atoms, 189 k-points, 6 steps): 15 s on 16 vCPUs (AMD EPYC).", "r²SCAN single point with band energies (14 atoms, 288 k-points, bands at 166 k-points): 21 s on 16 vCPUs (AMD EPYC).", "Together these used 20 vCPU-minutes."]}}